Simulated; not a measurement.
{"formula": "PbV2Cl6", "space_group": "P-31m", "property": "magnetic ordering temperature, exchange couplings and magnons", "method": {"name": "r²SCAN+U+rVV10 (U = 1 eV on V) fit to collinear orders' energies, with a classical Monte Carlo", "program": "The DFT code and UppASD 6.0.2", "known_error": "On oxides and fluorides with a U it was mostly too low, and came within a quarter of the measured ordering temperature for 7 of 9 in our first test but only 1 of 11 in a second, where it gave 0.1 to 2 times the measured one, and it was far too high for a ferromagnetic iodide."}, "notes": ["The couplings are from the energies of collinear orders, with the relaxed crystal held. 12 runs were made, in cells of up to 18 atoms. The k-meshes have 24 to 64 points.", "The magnons are from linear spin-wave theory without anisotropy.", "The Curie–Weiss temperature is much rougher than an ordering temperature, and can have the wrong sign where couplings compete.", "A coupling's neighbours are the number of such pairs that an atom of its first site has, on average.", "With the same couplings, quantum spins S would have mean-field and Curie–Weiss temperatures (S + 1)/S times as large as these classical ones.", "With a U the couplings and magnons may still be too strong. Classical spins order too low, which can hide that in the temperature.", "The values leave out spin–orbit coupling.", "The remaining notes are on the crystal's structure and ground state.", "In our tests on five chlorides and bromides, the gap in r²SCAN with a U was up to 1.5 eV too narrow.", "With spin–orbit coupling a gap in r²SCAN+U+rVV10 is usually too narrow, so it needn't be nearer the real one than the gap without.", "r²SCAN+U+rVV10 can choose the wrong magnetic order, or give one to a crystal that really has none."], "caution": "Some of these results are doubtful; see the notes after them.", "values": {"neel_temperature_K": 17, "mean_field_temperature_K": 27, "curie_weiss_temperature_K": -27, "model_keeps_the_order": true, "magnon_bandwidth_meV": 4.7, "fastest_magnon_speed_km_per_s": 1.8, "mean_spins_with_what_they_induce_μB": {"V": 3.0}, "chief_couplings": [{"pair": "V–V", "distance_Å": 3.71, "neighbours": 3, "spins": "opposed", "J_meV": -1.96}, {"pair": "V–V", "distance_Å": 6.21, "neighbours": 2, "spins": "opposed", "J_meV": -0.58}]}, "structure": {"cell": {"a": 6.419, "c": 6.209}, "sites": [["Pb", "1a", 0, 0, 0], ["V", "2d", "1/3", "2/3", 0.5], ["Cl", "6k", 0.365, 0, 0.2714]], "relaxed_in": "r²SCAN+U+rVV10 (U = 1 eV on V)", "starting_structure": "a calculated one from the Alexandria database"}, "ground_state": {"method": "r²SCAN+U+rVV10", "program": "dft", "energy_above_hull_meV_per_atom": 33, "magnetic_order": "antiferromagnetic"}, "notes_on_the_results": {"notes": ["They are fitted to E = −Σ J e·e over pairs of unit vectors, so a positive J favours parallel spins. There are 5 couplings, out to 7.4 Å, which take in those of longer bonds. Of the couplings, 3 are too small to tell from none, and taken as none. The fit misses the energies by 0.41 meV per spin, where those energies span 7.1 meV per spin. So large a misfit could hide weak couplings that matter, so the results are rough.", "All of one atom's couplings add up to: V +7.06 meV. In such a sum each counts as positive where it favours this order. In the model, parallel spins lie 7.1 meV per spin above this order, with the structure held.", "In the model this order is stable against every small turn, so no spiral, canting or other order lies lower."]}, "run_times": {"this_property": ["r²SCAN+U+rVV10 single point, 5 runs (spin-polarised): from 13 s to 24 s (both of those: 18 atoms, 32 k-points) on 4 vCPUs (Intel Xeon), summing to 86 s.", "r²SCAN+U+rVV10 single point, 7 runs (18 atoms, 24 k-points, spin-polarised): 6 to 33 s each on 16 vCPUs (Intel Xeon), summing to 1.8 min.", "UppASD, classical Heisenberg Monte Carlo temperature scan with the model's ground state and spin waves (4 spins and 10 couplings per cell, supercells of some thousands of spins): 18 s on 16 vCPUs (AMD EPYC).", "Together these used 39 vCPU-minutes."]}}